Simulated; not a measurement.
{"formula": "TlInCr2O8", "space_group": "P-3m1", "property": "Bader charges", "method": {"name": "r²SCAN, with Bader's analysis of the density", "program": "our DFT code", "known_error": "In our tests on over 100 crystals, our DFT code's and VASP's mean charges of an element differed by 0.01 e in the median, and by about 0.3 e at most, in perchlorates, where our DFT code's match a calculation with all the electrons."}, "notes": ["Sites are numbered by element in the order of the structure's list, and are given only where an element's atoms differ by 0.05 e or more.", "A Bader charge is not an oxidation state: in a salt it's usually smaller, and in an alloy it also counts how the atoms share the space.", "Our own script averages the atoms' charges, and gives any maximum of the density on a bond between two like atoms of a non-metal or metalloid to those atoms.", "The values leave out spin–orbit coupling.", "The remaining notes are on the crystal's structure and ground state.", "In a chromate or an alkali metal's vanadate, the gap in r²SCAN can be too wide, as four were by 15 to 23% in our tests."], "values": {"mean_charges_e": {"Tl": 0.92, "In": 2.14, "Cr": 2.22, "O": -0.94}, "charges_of_unlike_sites_e": {"O1": -0.78, "O2": -0.99}, "mean_basin_volumes_Å3": {"Tl": 27.9, "In": 11.4, "Cr": 7.3, "O": 17.4}}, "structure": {"cell": {"a": 5.599, "c": 7.5}, "sites": [["Tl", "1a", 0, 0, 0], ["In", "1b", 0, 0, 0.5], ["Cr", "2d", "1/3", "2/3", 0.2539], ["O", "2d", "1/3", "2/3", 0.0412], ["O", "6i", 0.1717, 0.8283, 0.3238]], "relaxed_in": "r²SCAN", "starting_structure": "a calculated one from the Alexandria database"}, "ground_state": {"method": "r²SCAN", "program": "our DFT code", "energy_above_hull_meV_per_atom": 12, "magnetic_order": "none"}, "notes_on_the_results": {"notes": ["The basins leave out 5% of the cell, where the density is under 0.001 electrons per bohr³.", "The remaining notes are on the crystal's structure and ground state.", "The crystal lies 12 meV per atom above another structure of this formula, one from our own calculations in space group C2/m."]}, "run_times": {"this_property": ["Our DFT code, r²SCAN single point with Bader charges (12 atoms, 240 k-points): 20 s on 4 vCPUs (Intel Xeon)."]}}